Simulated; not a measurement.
{"formula": "Na2BeF4", "space_group": "Pnma", "property": "lattice thermal conductivity", "of": {"temperature_K": 600}, "method": {"name": "the phonons' Boltzmann equation with three-phonon, four-phonon and isotope scattering, and wave-like tunnelling between branches, on forces from r²SCAN", "program": "The DFT code, phono3py 4.13 and FourPhonon 1.3, with our own scripts for the force constants", "known_error": "In our tests near 300 K, some in PBEsol, crystals that were too anharmonic for this method or had imaginary modes came out at 0.3 to 4 times the measured value."}, "notes": ["The crystal is taken as perfectly ordered, and any mixing of its elements on one kind of site, as in a solid solution, would usually lower the conductivity, and greatly if their masses differ widely.", "An element's sites are numbered in the order in which the structure lists them.", "Wavevectors q are in the reciprocal axes of the conventional cell.", "The remaining notes are on the crystal's structure and ground state.", "The gap of a halide in r²SCAN is typically 25 to 35% too narrow, by our tests."], "caution": "Some of these results are doubtful; see the notes after them.", "values": {"conductivity_W_per_m_K": null}, "structure": {"cell": {"a": 10.848, "b": 6.509, "c": 4.863}, "sites": [["Na", "4a", 0, 0, 0], ["Na", "4c", 0.2213, 0.25, 0.4874], ["Be", "4c", 0.4041, 0.25, 0.9258], ["F", "4c", 0.038, 0.25, 0.696], ["F", "4c", 0.4063, 0.25, 0.2426], ["F", "8d", 0.1611, 0.5576, 0.3024]], "relaxed_in": "r²SCAN", "starting_structure": "a calculated one from the Materials Project"}, "ground_state": {"method": "r²SCAN", "program": "dft", "energy_above_hull_meV_per_atom": 0, "magnetic_order": "none"}, "notes_on_the_results": {"notes": ["The conductivity isn't settled, since at 600 K the calculated widths of its phonons are on average 10.2% of their frequencies, and we trust this perturbation theory only up to 8%. Without four-phonon scattering, whose calculated rates are unsure once they are so high, the mean width would be 6.4%. The fitted force constants give no imaginary phonon.", "The solution itself came to 1.55 W/(m K), as a mean over directions. That and the figures below may be far off, and count as no values. In our tests, crystals that were too anharmonic mostly came out at 0.4 to 0.9 times their measured conductivities, but CuI at 4 times. The force constants were fitted to the forces in 50 randomly displaced supercells, with Born charges found by perturbation theory with r²SCAN.", "By direction, the solution came to 1.16 W/(m K) along a, 1.64 along b and 1.86 along c.", "The heat capacity is 3.14 MJ/(m³ K). In displacements as large as classical thermal motion's, the cubic forces are 29% of the harmonic ones. The strongest bonds set that figure, which says little of a loosely held atom. Over all the modes, most of which carry little heat, the phonons' widths are on average 10.2% of their frequencies, and would be 6.4% without four-phonon scattering. Four-phonon collisions make 24% of the scattering of those that carry the heat.", "Half of the heat is carried by phonons below 66 cm⁻¹, and nine tenths below 258, in a spectrum that reaches 940 and whose widest gap runs from 558 to 763. Half is carried by free paths of over 4.1 nm, in modes that hold 1.1% of the heat capacity. Half is carried by phonons that are faster than 2.7 km/s, and half by those that live longer than 1.5 ps. These medians follow whichever modes still carry the heat, so more scattering can raise them.", "By frequency, in steps of 100 cm⁻¹ from zero, the shares of the heat are 72, 17, 2, 1, 0, 0, 0, 1 and 6%, with 1% above 900. By branch, counted from the lowest at each wavevector, the first 6 carry 23, 18, 14, 5, 4 and 4%, and the other 78 together 31%.", "These are the 8 modes with the largest shares of the heat on this mesh of 189 wavevectors, each with its number of equivalent wavevectors, its frequency, speed and lifetime, and their joint share: branch 3 at q = (0, 0, 1/9), ×2, 43 cm⁻¹, 5.6 km/s, 4.6 ps, 3.2%; branch 3 at q = (0, 1/7, 0), ×2, 38 cm⁻¹, 5.1 km/s, 5.6 ps, 3.0%; branch 1 at q = (0, 1/7, 1/9), ×4, 30 cm⁻¹, 2.9 km/s, 8.2 ps, 2.7%; branch 1 at q = (1/3, 0, 1/9), ×4, 33 cm⁻¹, 2.6 km/s, 7.8 ps, 2.5%; branch 2 at q = (1/3, 1/7, 1/9), ×8, 43 cm⁻¹, 2.8 km/s, 3.4 ps, 2.2%; branch 1 at q = (1/3, 1/7, 1/9), ×8, 39 cm⁻¹, 2.6 km/s, 3.6 ps, 2.1%; branch 3 at q = (1/3, 0, 0), ×2, 46 cm⁻¹, 4.2 km/s, 3.4 ps, 2.1%; branch 1 at q = (0, 1/7, 0), ×2, 21 cm⁻¹, 2.9 km/s, 12 ps, 2.0%. The modes nearest Γ also stand for the longer waves that the mesh misses, so their shares, and those of the lowest frequencies, depend on the mesh. The four-phonon rates are sampled at random, so the lifetime and share of a mode that is scattered mostly that way can be far off.", "It would be 26% higher without four-phonon scattering, the same with one isotope of each element, and the same by relaxation times, which treat every collision as resisting the flow. Tunnelling between modes gives 40% of it, or 0.63 W/(m K), which is left out of the shares of the heat above. Our own correction for the longest sound waves, which phono3py's mesh samples poorly, gives 8% of the conductivity. In grains of 100 nm, whose walls scatter every phonon, it is 1.48 W/(m K), or 95% as much. That includes 0.63 W/(m K) of tunnelling, which was calculated again with the walls' scattering added to the modes' widths. Of the heat in those grains, tunnelling aside, half is carried below 69 cm⁻¹ and nine tenths below 301, and the lowest three branches carry 52%. With tunnelling, the conductivity within such a grain is 1.10 W/(m K) along a, 1.55 along b and 1.78 along c. Tunnelling isn't calculated again for the mean values without four-phonon scattering and with one isotope of each element, but is held at 0.63 W/(m K).", "By the fitted force constants, the lowest optical mode at Γ is 61 cm⁻¹, with 50% of its kinetic energy on Na (43% on Na1) and 46% on F (26% on F1 and 14% on F3); and the lowest mode of the waves that double the cell, at q = (1/2, 0, 0), is 42 cm⁻¹, moving the atoms mostly along b, with 57% of its kinetic energy on F (27% on F3 and 17% on F1) and 36% on Na (21% on Na1 and 15% on Na2). A mode can be low because its atoms are heavy, so these shares needn't show which atom is held most loosely.", "At 600 K its phonons are strongly damped. Heat then also shifts their frequencies, which is left out, and can change the value by a third or more.", "A separate calculation of its harmonic spectrum, by frozen waves, found no imaginary mode at its own wavevectors."]}, "run_times": {"this_property": ["Drawing of randomly displaced supercells: 3 s on 4 vCPUs (AMD EPYC).", "r²SCAN single point, 48 runs: from 7 s (112 atoms, 4 k-points) to 26 s (140 atoms, 6 k-points) on 16 vCPUs (AMD EPYC), summing to 9.7 min.", "r²SCAN single point, 6 runs: from 14 s (84 atoms, 2 k-points) to 17 s (112 atoms, 1 k-point) on 4 vCPUs (AMD EPYC), summing to 92 s.", "r²SCAN DFPT permittivity and Born charges with their ground state (28 atoms, 36 k-points, further k-points of its own for the field's response): 12 s on 16 vCPUs (AMD EPYC).", "phono3py and FourPhonon, phonon Boltzmann transport with three-phonon scattering and randomly sampled four-phonon processes, after a fit of force constants to given forces (28 atoms, 189 three-phonon q-points): 5.3 min on 16 vCPUs (AMD EPYC).", "Together these used 4.2 vCPU-hours."]}}